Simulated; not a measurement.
{"film": "amorphous InGaZnO₄ of low density (5.53 g/cm³)", "defect": "an oxygen vacancy", "method": "Plane-wave PAW DFT in VASP 6.6.1, with the potentials In_d, Ga_d_GW, Zn, O and H, at 450 eV, in a periodic amorphous cell of about 72 metal atoms, made self-consistent at the one k-point (¼, ¼, ¼). Each run begins with a rough one in PBEsol, which in a charged cell gives a BRMIX warning, as it starts from neutral atoms. Every run is a single point at a structure that r²SCAN relaxed in our DFT code, in a cell that a learned potential had quenched. A defect's structure is a minimum from a search about one site. It needn't be the lowest there, nor its charge the stable one. The cell has one defect for about 100 O, and a uniform background cancels any charge. Its O are matched to the perfect film's by the least movement, which also names any vacant site, and a distance from the defect is from the nearest of that site and its H. The O K edge is the absorption of X-rays by one O's 1s electron, in the dipole approximation, as the mean of three polarisations. The cell is made self-consistent, without spin, with a whole 1s electron or half of one taken from that O and from the cell, in the meta-GGA r²SCAN or LAK. With that density held, the empty levels are found at four special k-points. A line's energy is its level, plus the cost in total energy of the whole hole in the same functional, plus one constant for each method, which puts crystalline ZnO's highest peak at 537.6 eV, the median of seven published spectra, which span 1.1 eV. Lines are Gaussians, 1 eV wide at half height, and there are no vibrations or excitations of a second electron. Everything is for 528 to 548 eV. The edge is where the cross-section first reaches 0.25 Mb, the mean energy is weighted by it, and a peak is a maximum that stands out by 3% of the highest. An initial-state shift is the depth of r²SCAN's 1s level with no hole, less the mean in the perfect cell. For that, the levels of the half of the atoms that lie furthest from the defect are aligned with the perfect cell's. The O is the hydroxyl's, or at a vacancy the one within 4 Å whose level the vacancy changes most, up or down. It's compared with the O at the same site of the perfect film. A film's spectrum would be the mean over all its O. In, Ga and Zn count as bonded to O within 2.65, 2.35 and 2.5 Å, and to H within 2.45, 2.2 and 2.25, and H to O within 1.3.", "film's_making": "The film is modelled by 8 cubic, periodic and stoichiometric cells of 168 atoms, with no surface and no hydrogen of their own. A learned potential cooled each from a melt, at 10 K/ps from 1,900 to 700 K, in a swollen box that it then released, which left it less dense, with wider voids. r²SCAN relaxed the cells to zero pressure, though a cube keeps a shear stress of about 1 GPa, and aged them: it put a vacancy (neutral, and +2) or a proton at each O, or a hydride beside each metal atom, relaxed, undid that and relaxed again, and kept any form that was over 0.04 eV lower with no O–O or metal–metal bond. A wider search can still find lower ones. A sputtered or ALD film isn't made so, and its structure may differ.", "known_errors": "At three sites in r²SCAN with a whole hole, a 3×3×3 mesh in place of the four k-points changed the cross-section by 1% on average, and moved the edge and peaks by at most 0.1 eV, though a faint peak can come or go. No larger cell was tried, and no second code has repeated a spectrum.", "lab_check": "Six measured peaks of crystalline β-Ga₂O₃, In₂O₃ and Mg(OH)₂ were compared with our nearest ones. On the scale that we had fixed beforehand, from the highest peaks of ZnO and MgO, r²SCAN's with a whole hole were 1.0 eV off on average, or 30% of the peaks' spacing, which misses our bar of 15%. That matched different peaks of MgO, so after seeing the spectra we set the scale here on ZnO alone. On it the miss is 0.5 eV (15%) with a whole hole in either functional, which is no fresh test. Half a hole does as well on the oxides, but gives no separate first peak in the hydroxide. The heights weren't checked, and we found no measured spectrum of a film like these or of a defect.", "series": "O K edges: oxygen vacancies in amorphous InGaZnO₄ of low density (5.53 g/cm³)", "cell": {"name": "cell 5, site 152", "atoms_with_no_defect": "In24 Ga24 Zn24 O96", "side_Å": 13.09, "film's_density_g/cm³": 5.53}, "charge": "0", "metals_about_the_vacant_site_in_the_perfect_film": "In2Zn2", "atoms_within_4_Å_of_the_defect_or_described_below,_by_their_numbers_in_this_cell,_xyz_in_Å": "the vacant site: 0.00 0.00 0.00; In 7: -0.67 -0.16 1.40; In 1: 1.88 -0.19 -0.38; Zn 60: -0.56 -2.31 -0.40; O 107: -0.99 -1.22 -1.98; O 140: 1.70 1.79 0.54; O 119: 1.53 -2.51 -0.24; O 142: -2.61 0.89 1.26; O 106: -1.77 -2.16 1.27; Zn 54: 0.61 3.04 -0.36; O 81: 2.78 -0.50 1.53; O 154: -0.20 0.97 3.07; O 76: 0.61 2.31 -2.19; O 84: 0.51 -1.62 2.77; Ga 26: -2.75 2.25 0.08; Zn 56: -2.61 -0.32 -2.45; O 115: -2.86 1.46 -1.65; O 164: -1.31 3.39 -0.26; In 5: 1.69 1.73 2.74; In 9: 2.15 -2.52 1.92; O 126: 3.58 -0.12 -1.69; In 6: -1.35 2.55 -2.73", "about_this_form": ["In r²SCAN this form's highest filled level lies 0.3 to 0.7 eV under the conduction edge. "], "O": "atom 107", "is": "the most changed O within 4 Å", "neighbours_(and_how_many_O_each_metal_has)": "Ga at 1.83 Å (4 O), Zn at 1.91 Å (4 O), Zn at 1.97 Å (4 O)", "from_the_defect_Å": 2.53, "in_the_perfect_film": "Ga at 1.80 Å (4 O), Zn at 1.88 Å (4 O), Zn at 1.95 Å (5 O)", "moved_from_there_Å": 0.2, "initial-state_shift_in_r²SCAN_eV": 0.1, "of_which_the_change_from_the_perfect_film_eV": 0.45, "absorption_in_the_perfect_film": {"cross-section_in_Mb_at_every_0.5_eV_from_528_eV": {"r²SCAN, whole hole": "0.00 0.00 0.00 0.00 0.00 0.01 0.03 0.10 0.21 0.33 0.43 0.60 0.97 1.22 1.07 0.92 0.93 0.87 0.76 0.70 0.71 0.76 0.71 0.57 0.50 0.46 0.43 0.45 0.46 0.43 0.41 0.42 0.40 0.36 0.34 0.33 0.31 0.29 0.30 0.31 0.32", "r²SCAN, half a hole": "0.00 0.00 0.00 0.00 0.01 0.03 0.07 0.13 0.19 0.25 0.31 0.46 0.78 1.03 1.02 0.98 1.07 1.07 0.92 0.85 0.94 1.05 0.95 0.76 0.66 0.60 0.59 0.59 0.56 0.53 0.55 0.54 0.47 0.44 0.41 0.38 0.36 0.35 0.35 0.36 0.36", "LAK, whole hole": "0.00 0.00 0.00 0.00 0.00 0.01 0.05 0.12 0.24 0.36 0.47 0.67 1.01 1.15 1.02 0.93 0.90 0.79 0.71 0.66 0.68 0.73 0.67 0.54 0.47 0.44 0.42 0.44 0.45 0.42 0.41 0.42 0.39 0.35 0.33 0.31 0.29 0.29 0.30 0.31 0.31"}, "peaks_in_eV_(and_Mb)": {"r²SCAN, whole hole": "534.5 (1.22), 538.6 (0.77)", "r²SCAN, half a hole": "534.7 (1.05), 536.2 (1.09), 538.5 (1.06)", "LAK, whole hole": "534.4 (1.16), 538.5 (0.73), 541.8 (0.45)"}, "edge_eV": {"r²SCAN, whole hole": 532.16, "r²SCAN, half a hole": 532.53, "LAK, whole hole": 532.04}, "mean_energy_eV": {"r²SCAN, whole hole": 538.56, "r²SCAN, half a hole": 538.98, "LAK, whole hole": 538.48}}, "absorption_with_the_defect": {"cross-section_in_Mb_at_every_0.5_eV_from_528_eV": {"r²SCAN, whole hole": "0.00 0.00 0.00 0.00 0.00 0.01 0.06 0.19 0.30 0.34 0.43 0.65 1.07 1.38 1.26 1.01 0.89 0.83 0.73 0.67 0.63 0.62 0.61 0.53 0.47 0.43 0.39 0.39 0.41 0.40 0.39 0.40 0.41 0.37 0.32 0.30 0.29 0.28 0.30 0.33 0.32", "r²SCAN, half a hole": "0.00 0.00 0.00 0.00 0.01 0.05 0.12 0.20 0.24 0.27 0.35 0.51 0.85 1.20 1.29 1.20 1.15 1.07 0.95 0.88 0.87 0.88 0.82 0.69 0.60 0.55 0.53 0.54 0.52 0.49 0.50 0.53 0.48 0.41 0.37 0.34 0.32 0.34 0.36 0.35 0.32", "LAK, whole hole": "0.00 0.00 0.00 0.00 0.00 0.02 0.09 0.22 0.31 0.35 0.45 0.70 1.10 1.32 1.18 0.98 0.88 0.77 0.67 0.63 0.60 0.59 0.58 0.51 0.45 0.42 0.37 0.37 0.40 0.40 0.40 0.40 0.40 0.36 0.31 0.28 0.27 0.27 0.30 0.32 0.30"}, "peaks_in_eV_(and_Mb)": {"r²SCAN, whole hole": "534.6 (1.39)", "r²SCAN, half a hole": "534.9 (1.30), 543.5 (0.53), 547.1 (0.37)", "LAK, whole hole": "534.5 (1.32), 543.8 (0.41)"}, "edge_eV": {"r²SCAN, whole hole": 531.75, "r²SCAN, half a hole": 532.23, "LAK, whole hole": 531.6}, "mean_energy_eV": {"r²SCAN, whole hole": 538.3, "r²SCAN, half a hole": 538.63, "LAK, whole hole": 538.22}}, "change_from_the_perfect_film_eV": {"edge": {"r²SCAN, whole hole": -0.42, "r²SCAN, half a hole": -0.29, "LAK, whole hole": -0.44}, "mean energy": {"r²SCAN, whole hole": -0.26, "r²SCAN, half a hole": -0.35, "LAK, whole hole": -0.25}}, "run_times": ["r²SCAN ground state, with core levels and field gradients, in VASP, 2 runs (167 to 168 atoms): 653 to 808 s each on 16 vCPUs (AMD EPYC, Intel Xeon).", "r²SCAN single point with a core hole, and its absorption at that density, in VASP, 2 runs (167 to 168 atoms): 2,141 to 2,936 s each on 16 vCPUs (AMD EPYC, Intel Xeon).", "r²SCAN single point with half a core hole, and its absorption at that density, in VASP, 2 runs (167 to 168 atoms): 1,970 to 2,016 s each on 16 vCPUs (Intel Xeon).", "LAK single point with a core hole, and its absorption at that density, in VASP, 2 runs (167 to 168 atoms): 2,352 to 2,416 s each on 16 vCPUs (AMD EPYC).", "LAK ground state, with core levels and field gradients, in VASP, 2 runs (167 to 168 atoms): 580 to 750 s each on 16 vCPUs (Intel Xeon)."]}